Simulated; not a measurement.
{"formula": "RbKUF6", "space_group": "P-31c", "property": "relaxed structure and formation energy", "method": {"name": "r²SCAN+U (U = 1 eV on uranium)", "program": "dft", "known_error": "On oxides and halides of Ce and uranium in our tests, it missed measured formation enthalpies by 0.04 eV per atom on average."}, "notes": ["A learned potential took the relaxation's first steps, and DFT finished it. No distortion of lower symmetry was looked for, except any that an order of spins or orbitals brings, so the crystal may be unstable against one.", "The values with spin–orbit coupling rest on a further run, with no atom moved and the spins started along c. All the others leave it out.", "The hull is built from a list of measured and predicted phases of these elements, in the same method. Most of those were relaxed by a learned potential and then loosely by DFT, which in a few left the potential's cell as it was.", "The energies of the metals with a U, and of O₂, F₂ and Cl₂, each have a shift that is fitted to measured formation enthalpies.", "In our tests on fluorides of Cr and Co, the method favoured the metal's higher valence by about 0.2 eV per metal atom, which bears on the energy above the hull.", "The formation energy is relative to bcc Rb, bcc K, uranium's fitted energy and F₂'s fitted energy.", "Our list of phases has no other structure of this formula, so none was compared.", "The moments on uranium are the spins alone, without the orbital moment, which opposes the spin and is usually as large or larger. The real moments on uranium, and their order, may be quite different, or they may vanish.", "Uranium has no stable isotope, so this crystal is radioactive.", "The formation energy isn't corrected for spin–orbit coupling.", "In our tests on UO₂, CeO₂ and CeF₃, the gap in r²SCAN+U was about 1 to 3 eV too narrow (against the measured gaps in Chen and Kaltsoyannis, J. Phys. Chem. C 126, 11426, 2022; Lukens et al., Chemical Science, 2023; and Itoh et al., Journal of Luminescence, 2009).", "With spin–orbit coupling a gap in r²SCAN+U is usually too narrow, so it needn't be nearer the real one than the gap without.", "r²SCAN+U can choose the wrong magnetic order, or give one to a crystal that really has none."], "caution": "Some of these results are doubtful; see the notes after them.", "structure": {"cell": {"a": 6.678, "c": 10.262}, "sites": [["Rb", "2b", 0, 0, 0], ["K", "2c", "1/3", "2/3", 0.25], ["U", "2d", "2/3", "1/3", 0.25], ["F", "12i", 0.0514, 0.3906, 0.6379]], "relaxed_in": "r²SCAN+U (U = 1 eV on uranium)", "before_relaxation": {"source": "a calculated one from the Alexandria database", "space_group": "P-31c", "cell": {"a": 6.743, "c": 10.317}, "sites": [["Rb", "2b", 0, 0, 0], ["K", "2c", "1/3", "2/3", 0.25], ["U", "2d", "2/3", "1/3", 0.25], ["F", "12i", 0.0556, 0.3939, 0.6372]]}}, "values": {"formation_energy_eV_per_atom": -3.564, "energy_above_hull_meV_per_atom": 93, "band_gap_eV": 2.25, "gap_is_direct": true, "least_direct_gap_eV": 2.25, "density_g_per_cm3": 3.99, "volume_Å3_per_atom": 22.02, "magnetic_order": "ferromagnetic", "kind_of_order_is_decided_in_this_method": false, "net_moment_μB_per_formula_unit": 2.0, "band_gap_with_spin_orbit_eV": 2.09, "dimensions_of_bonding": 3, "is_polar": false, "nearest_neighbours_Å": {"U–F": 2.19, "K–F": 2.66, "Rb–F": 2.83}, "neighbours": {"Rb": "6 F at 2.83 Å [RbF₆ octahedron, angles 83 to 97°]", "K": "6 F at 2.66 Å", "U": "6 F at 2.19 Å [UF₆ octahedron, angles 84 to 95°]", "F": "1 U at 2.19 Å, 1 K at 2.66 Å and 1 Rb at 2.83 Å"}, "shortest_distances_of_other_pairs_Å": {"K–U": 3.86}, "lowest_mixture_of_other_formulas": [{"formula": "Rb2UF6", "space_group": "Immm", "share_of_atoms": 0.5, "formation_energy_eV_per_atom": -3.647, "structure_is_by_analogy": true}, {"formula": "K2UF6", "space_group": "Immm", "share_of_atoms": 0.5, "formation_energy_eV_per_atom": -3.667, "structure_is_from": "the Materials Project"}], "energy_above_that_mixture_meV_per_atom": 93}, "notes_on_the_results": {"notes": ["The lowest orders that were compared lie within 1 meV per magnetic atom of each other, so in this method the crystal would order only below about 10 K, if at all, unless other pairs of spins couple more strongly.", "The Rb₂UF₆ in the mixture lies 8 meV per atom below a measured form, which is in space group Cmcm (COD 4031244).", "The K₂UF₆ in the mixture lies 3 meV per atom below a measured form, which is in space group P-62m (COD 2106848).", "The magnetic order is undecided, since the lowest states are too close to rank with confidence.", "An order of the f orbitals strains the crystal by up to 0.9% and shifts atoms by up to 0.03 Å, which is averaged out in the structure that is given.", "Occupations of the f shells' natural orbitals, out of 1 for each spin, with U = 1 eV on uranium: U, majority 1.00, 0.99, 0.12, 0.11, 0.07, 0.05, 0.04 and minority 0.09, 0.08 × 2, 0.04 × 2, 0.03, 0.00. These 5f orbitals are found without spin–orbit coupling, which would mix them, so the real states are combinations of them.", "The electrons with a U may settle in several states, and this is the lowest that a search found in this cell. The orbitals with a U have less symmetry than the starting structure, and the atoms were free to follow.", "The band gap is direct, at Γ. Both edges of the gap belong to the majority spin. The valence bands are as high at M, to within 0.01 eV."]}, "run_times": {"relaxation_and_ground_state": ["The learned potential PET-OMat, first guess at the structure, which DFT may not use (18 atoms): 11 s on 4 vCPUs (AMD EPYC).", "r²SCAN+U single point, 14 runs (18 atoms): from 18 s (18 k-points, spin-polarised, light settings) to 2.5 min (24 k-points, spin-polarised) on 4 vCPUs, summing to 15 min.", "r²SCAN+U single point, 8 runs (36 atoms, 12 k-points, spin-polarised, light settings): 28 to 60 s each on 16 vCPUs, summing to 6.1 min.", "r²SCAN+U search for the lowest filling of the orbitals, 3 runs (18 atoms, 12 k-points, spin-polarised, light settings): 18 s to 4.5 min each on 4 vCPUs, summing to 7.2 min.", "r²SCAN+U relaxation, 5 runs (18 atoms, spin-polarised): from 86 s (108 k-points, 2 steps) to 6.4 min (24 k-points, 14 steps) on 16 vCPUs (Intel Xeon), summing to 15 min.", "r²SCAN+U single point with band energies, 3 runs (18 atoms, spin-polarised): from 26 s (18 k-points, bands at 14 k-points) to 61 s (108 k-points, bands at 46 k-points) on 16 vCPUs (Intel Xeon), summing to 2.2 min.", "r²SCAN+U+SOC single point with band energies, 2 runs (18 atoms, 18 k-points): 2.1 min (bands at 14 k-points) and 16 min (with a search for the band edges over many further k-points) on 16 vCPUs.", "Together these used 13 vCPU-hours."]}}